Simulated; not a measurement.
{"formula": "CsRhF6", "space_group": "R-3", "property": "refractive index and optical absorption", "method": {"name": "r²SCAN by independent particles, moved to HSE06's gap, without excitons, local fields, phonons or spin–orbit coupling", "program": "dft", "known_error": "We have no test on magnets, and in our tests on 54 other crystals with direct gaps over 1.2 eV, it missed the refractive index measured below the gap by 3% on average."}, "notes": ["The onsets share the error of HSE06's gap. In our one test on a magnet of a 4d or 5d metal HSE06's gap was about 2 eV wider than the measured one, and in 44 magnetic insulators of 3d metals it missed by 0.7 eV on average.", "The remaining notes are on the crystal's structure and ground state.", "r²SCAN can choose the wrong magnetic order, or give one to a crystal that really has none."], "caution": "Some of these results are doubtful; see the notes after them.", "structure": {"cell": {"a": 7.808, "c": 7.922}, "sites": [["Cs", "3a", 0, 0, 0], ["Rh", "3b", 0, 0, 0.5], ["F", "18f", 0.0466, 0.2144, 0.6364]], "relaxed_in": "r²SCAN", "starting_structure": "a guess, made by putting other elements into another crystal's structure, and relaxing or resizing it with learned potentials"}, "values": {"refractive_index_at_long_wavelengths": 1.73, "electronic_permittivity": 3.0, "refractive_index_at_589_nm": 2.14, "refractive_index_at_589_nm_by_polarisation": {"across c": 2.19, "along c": 2.01}, "birefringence_at_long_wavelengths": 0.056, "birefringence_at_589_nm": 1.049, "abbe_number": null, "onset_of_direct_absorption_at_1_per_μm_eV": 2.07, "onset_above_band_gap_eV": 0.05, "onset_of_direct_absorption_at_10_per_μm_eV": 2.09, "direct_absorption_at_589_nm_per_μm": 14, "efficiency_of_an_ideal_solar_cell_0.5_μm_thick_by_direct_absorption_percent": 6.7}, "ground_state": {"method": "r²SCAN", "program": "dft", "energy_above_hull_meV_per_atom": 0, "magnetic_order": "antiferromagnetic"}, "notes_on_the_results": {"notes": ["Every transition is moved up by 1.66 eV, which makes the least direct gap 2.07 eV, as in HSE06. The band gap in HSE06 is 2.01 eV, and without phonons nothing is absorbed between the two.", "The transition across r²SCAN's least direct gap is forbidden or nearly so: its Kane energy 2|p|²/m is under 0.01 eV. No transition at that point up to 3.0 eV higher has a mean Kane energy of 1 eV. But absorption is strong just above that gap, so the transition across the least direct gap doesn't describe the edge.", "Some polarisation reaches 1 per μm at 2.07 eV, and each has done so by 3.15 eV. But they don't all reach it at once until 4.10 eV.", "Up to 9 eV, the mean ε₂, smoothed by 0.1 eV, has 6 peaks, of which the lowest in energy and the most prominent are 1.1 at 2.1 eV, 5.1 at 4.7 eV, 4.4 at 7.7 eV and 6.9 at 8.8 eV.", "Light of 589 nm lies above the direct gap, so the index there is the real part of a complex one, which we haven't tested and which can change fast with the wavelength. The mean index doesn't rise from 656 nm to 486, where it is 1.87 and 1.77, so it has no Abbe number.", "The mean indices, the absorption, its onsets and the efficiency are from n and k averaged over the three principal polarisations, whose permittivities are the eigenvalues of the complex tensor. The electronic permittivity is the mean of those eigenvalues in the static limit, and so needn't be the mean index squared. At 589 nm the three polarisations have indices of 1.79, 1.79 and 2.83, and coefficients 4πk/λ of 0.90, 6.1 and 35 per μm. The calculated state has less symmetry than the space group, so the principal polarisations aren't those that the space group singles out, and this spectrum is that of one domain. A figure across c is from ε averaged over that plane. The onsets that are given for single polarisations are for linear ones, which needn't be these. Where the polarisations differ much, a real film or powder can be far from their mean, depending on its grains' size and orientation.", "Sunlight (AM1.5G) offers 14.3 mA/cm² above the band gap of 2.01 eV, of which a film 500 nm thick on a mirror, with no reflection at its front, absorbs 4.4 by direct transitions. With only the radiative loss of a perfect absorber with that gap, a film's efficiency would be 6.7%. That is as uncertain as the absorption near the edge.", "The shift exceeds the gap that it corrects, so the strength of the absorption near the edge is uncertain. Where that absorption is strong, the index is uncertain too, even at long wavelengths. In a magnet one shift for all transitions is crude, and those within an ion's own shell, which colour many such crystals, are missing. Its magnetic order, with its orbitals, has less symmetry than the given structure, and so adds to any difference between polarisations. Domains, or warmth, would average that part out.", "The order of its spins splits polarisations that the given structure makes alike, so the spread of the onsets is unsure, and the birefringence may owe something to that order.", "The remaining notes are on the crystal's structure and ground state.", "The pattern of the opposed spins is in doubt, since the order that was lowest in rougher runs seems to lack a change of structure by which the ground state gained.", "In its magnetic order, a distortion strains the crystal by up to 1.4% and shifts atoms by up to 0.05 Å, which is averaged out in the structure that is given.", "Without a U, the gap in r²SCAN of a compound with moments on an open d shell can be several times too narrow.", "The ground state leaves out spin–orbit coupling, which is strong on Rh, and can change or remove the moments, and with them the order and any gap."]}, "run_times": {"this_property": ["HSE06 single point with band energies (16 atoms, 32 k-points, bands at 5 k-points, spin-polarised): 35 s on 16 vCPUs (AMD EPYC).", "r²SCAN single point with independent-particle optics (16 atoms, 216 k-points, 134 bands, k·p interpolation between the k-points, spin-polarised): 1.9 min on 16 vCPUs (AMD EPYC).", "r²SCAN single point with independent-particle optics (16 atoms, 216 k-points, 1 k-point for the optics, 30 empty bands, spin-polarised): 48 s on 16 vCPUs (AMD EPYC).", "Together these used 52 vCPU-minutes."]}}